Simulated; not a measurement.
{"material": "P4₂/mnm IrO₂(110) on P6₃/mmc Sr(0001)", "family": "joints between two conductors", "design": {"substrate": "Sr", "film": "IrO2", "fit": 1}, "method": "One abrupt interface between two stoichiometric slabs in vacuum, at 0 K, with the film strained to the substrate. Indices are on the axes of each space group's standard setting. Each crystal was relaxed beforehand in r²SCAN+rVV10 in VASP. The learned potential PET-MAD ranked its faces and endings, and with D3 chose the arrangement, and but for magnetic metals and some other magnets set the film's thinning and inner displacements and each slab's far face, which DFT holds as they are. r²SCAN+rVV10 in our DFT code (PAW, 480 eV, dipole correction) relaxed up to 6 Å on each side of the interface, and the same atoms of each slab alone, for up to three pairs of endings. The values are those of the pair with the highest work of separation less the cost of its two cuts, which is the potential's less what the bare slabs gain in DFT.", "check_against_measurements": {"summary": "The works were compared with published values for 30 pairs. The 6 pairs of solid elements, whose values rest on estimated surface energies, were 0.27 J/m² off (root mean square), but the 24 of a metal on a carbide, nitride or boride, mostly measured as liquid drops and then raised by 28% (the median by which the solid metals' calculated surface energies exceed their liquids' measured surface tensions), were 1.3 J/m² too high on average, and their differences hardly beat predicting none (1.15 against 1.26 J/m²). The work functions of 41 faces, nearly all of elements, were 0.31 eV off, and 0.11 eV too low on average. Works between other compounds, and the distance, are unchecked. About a fifth of the library was added after this comparison: most of its magnets, ordered alloys and semimetals, every crystal of over 24 atoms, and those with Pr, Nd or a noble gas.", "properties": {"work of separation": {"bar": "missed, with an error in a change of 1.18 J/m², against a bar of 0.45 and 1.44 for predicting no change", "least_change_taken_as_resolved": "1.45 J/m²"}, "contact potential": {"bar": "missed, with an error in a change of 0.41 eV, against a bar of 0.30 and 0.82 for predicting no change", "least_change_taken_as_resolved": "0.45 eV"}}}, "warnings": ["Nothing tests how far the two crystals would react in time, or whether this interface could be grown. Other faces, endings or oxygen contents can give very different values."], "caution": "Some of these results are doubtful; see the notes after them.", "substrate": {"formula": "Sr", "space_group": "P6_3/mmc", "lattice_lengths_A": [4.275, 4.275, 7.102], "face": "(0001)", "cells_in_the_ending": 1, "outer_planes_before_relaxing": "Sr, Sr at 3.6 Å", "bare_work_function_eV": 2.82}, "film": {"formula": "IrO2", "space_group": "P4_2/mnm", "lattice_lengths_A": [4.47, 4.47, 3.159], "face": "(110)", "cells_in_the_ending": 1, "outer_planes_before_relaxing": "O, Ir₂O₂ at 1.2 Å, O at 2.4 Å", "on_the_relaxed_bare_face": "each element's outermost atom lies at a depth of 0.0 Å for O and 1.2 Å for Ir", "note": "The lattice lengths are the unstrained crystal's, and the bare levels the strained film's.", "bare_work_function_eV": 6.01}, "fit": "5 cells of IrO₂(110) on 6 of Sr(0001), with [1-1-2] along [11-20], in 95.0 Å² and 144 atoms; the film is strained by −0.6% and −4.3% in the plane and +1.1% along its normal", "values": {"work_of_separation_J_per_m2": 3.75, "shortest_distance_across_A": 2.32, "contact_potential_eV": 3.19}, "standard_errors": {}, "definitions": {"work_of_separation_J_per_m2": "The energy to part the interface into two relaxed slabs, with the film still strained.", "shortest_distance_across_A": "The shortest distance between an atom of the substrate and one of the film.", "contact_potential_eV": "The film's work function less the substrate's, on the bare faces that join."}, "search": ["the learned potential PET-MAD, with D3's dispersion, relaxed 32 placings, and has a work of separation of 3.67 J/m² for this one", "Sr ends, before relaxing and in one cell of its face, in Sr, Sr at 3.6 Å", "IrO₂ ends, before relaxing and in one cell of its face, in O, Ir₂O₂ at 1.2 Å, O at 2.4 Å"], "other_endings": [], "bonding": "shortest distance across 2.32 Å (O–Sr, the film's atom first); contacts within 1.17 times their covalent radii and 0.7 Å of both atoms' shortest: O–Sr 19.0 per nm² at 2.32–2.84 Å, Ir–Sr 6.3 per nm² at 2.93–3.04 Å", "structure": {"cell_A": [[-8.551, 0.0, 0.0], [2.138, -11.108, 0.0], [0.0, 0.0, 38.4]], "symbols": "Sr Sr Sr Sr Sr Sr Sr Sr Sr Sr Sr Sr Sr Sr Sr Sr Sr Sr Sr Sr Sr Sr Sr Sr O Ir Ir O O O O Ir Ir O O O O Ir Ir O O O O Ir Ir O O O O Ir Ir O O O O Ir Ir O O O O Ir Ir O O O O Ir Ir O O O O Ir Ir O O O O Ir Ir O O O O Ir Ir O O O O Ir Ir O O O O Ir Ir O O O O Ir Ir O O O O Ir Ir O O O O Ir Ir O O O O Ir Ir O O O O Ir Ir O O O O Ir Ir O O O O Ir Ir O O O", "substrate_atoms": 24, "positions_from_the_learned_potential_A": [[-4.27, -4.93, 7.11], [-2.13, -6.16, 10.56], [-4.26, -4.89, 14.26], [-2.14, -6.85, 17.89], [-6.4, -1.23, 7.11], [-4.27, -2.46, 10.56], [-6.41, -1.2, 13.99], [-6.38, -2.91, 17.9], [0.01, -4.93, 7.11], [-6.41, -6.16, 10.56], [-0.01, -4.93, 14.26], [-6.4, -6.94, 17.8], [-2.13, -1.23, 7.11], [0.01, -2.46, 10.56], [-2.13, -1.2, 13.95], [-2.12, -2.9, 17.9], [-2.13, -8.64, 7.11], [0.01, -9.86, 10.56], [-2.14, -8.63, 13.97], [0.04, -9.91, 17.8], [-6.4, -8.64, 7.11], [-4.27, -9.86, 10.56], [-6.41, -8.64, 13.97], [-4.22, -9.98, 17.88], [0.04, -7.32, 31.29], [-2.04, -9.48, 30.01], [1.16, -8.38, 30.11], [-0.13, -9.77, 30.02], [-3.95, -0.31, 30.24], [0.11, -7.25, 28.83], [-2.18, -9.62, 28.1], [0.03, -7.33, 26.88], [-1.05, -10.67, 26.87], [-4.47, -0.95, 26.82], [0.25, -9.28, 26.94], [-2.11, -9.55, 25.63], [0.03, -7.33, 24.91], [-2.11, -9.55, 23.66], [1.1, -8.44, 23.65], [-0.19, -9.83, 23.65], [-4.03, -0.39, 23.66], [0.03, -7.33, 22.42], [-2.11, -9.54, 21.67], [0.03, -7.33, 20.23], [-1.08, -10.69, 20.4], [-4.5, -0.97, 20.34], [0.24, -9.28, 20.23], [-2.11, -9.51, 18.95], [-2.1, -5.1, 31.29], [-4.18, -7.26, 30.01], [-0.97, -6.16, 30.11], [-2.27, -7.55, 30.02], [-3.95, -9.2, 30.24], [-2.02, -5.03, 28.83], [-4.32, -7.4, 28.1], [-2.11, -5.11, 26.88], [-3.18, -8.45, 26.87], [-4.47, -9.84, 26.82], [-1.89, -7.06, 26.94], [-4.25, -7.33, 25.63], [-2.11, -5.11, 24.91], [-4.24, -7.33, 23.66], [-1.04, -6.23, 23.66], [-2.33, -7.61, 23.66], [-4.03, -9.28, 23.65], [-2.1, -5.11, 22.46], [-4.24, -7.34, 21.67], [-2.09, -5.09, 20.34], [-3.18, -8.44, 20.4], [-4.47, -9.85, 20.3], [-1.88, -7.03, 20.3], [-4.25, -7.37, 18.96], [-6.37, -9.55, 31.29], [-2.04, -0.6, 30.01], [-5.25, -10.6, 30.11], [-0.13, -0.88, 30.02], [-1.81, -2.53, 30.24], [-6.3, -9.47, 28.83], [-2.18, -0.73, 28.1], [-6.38, -9.55, 26.88], [-1.05, -1.78, 26.87], [-2.33, -3.17, 26.82], [-8.3, -0.39, 26.94], [-2.11, -0.67, 25.63], [-6.39, -9.56, 24.91], [-2.11, -0.66, 23.66], [-5.32, -10.66, 23.66], [-0.2, -0.94, 23.66], [-1.89, -2.61, 23.66], [-6.39, -9.55, 22.42], [-2.12, -0.65, 21.68], [-6.39, -9.55, 20.23], [-1.01, -1.75, 20.43], [-2.32, -3.15, 20.34], [-8.29, -0.36, 20.31], [-2.13, -0.75, 19.05], [-6.37, -0.66, 31.29], [0.09, -2.82, 30.01], [-5.25, -1.71, 30.11], [-6.54, -3.1, 30.02], [0.32, -4.75, 30.24], [-6.3, -0.59, 28.83], [-0.04, -2.95, 28.1], [-6.38, -0.67, 26.88], [-7.46, -4.0, 26.87], [-0.2, -5.39, 26.82], [-6.17, -2.61, 26.94], [0.03, -2.89, 25.63], [-6.39, -0.67, 24.91], [0.03, -2.89, 23.67], [-5.32, -1.78, 23.67], [-6.61, -3.17, 23.66], [0.25, -4.84, 23.65], [-6.39, -0.67, 22.46], [0.03, -2.88, 21.7], [-6.4, -0.68, 20.33], [-7.48, -4.02, 20.44], [-0.2, -5.41, 20.32], [-6.17, -2.62, 20.34], [0.03, -2.89, 19.07], [-4.24, -2.88, 31.29], [-6.32, -5.04, 30.01], [-3.11, -3.94, 30.11], [-4.41, -5.32, 30.02], [-6.09, -6.98, 30.24], [-4.16, -2.81, 28.83], [-6.45, -5.18, 28.1], [-4.24, -2.89, 26.88], [-5.32, -6.23, 26.87], [-6.61, -7.61, 26.82], [-4.03, -4.84, 26.94], [-6.38, -5.11, 25.63], [-4.25, -2.89, 24.91], [-6.38, -5.11, 23.66], [-3.18, -4.0, 23.67], [-4.46, -5.39, 23.66], [-6.16, -7.06, 23.65], [-4.25, -2.89, 22.46], [-6.37, -5.12, 21.68], [-4.25, -2.89, 20.34], [-5.28, -6.2, 20.41], [-6.59, -7.6, 20.23], [-3.99, -4.8, 20.35], [-6.36, -5.03, 19.08]], "relaxed_positions_A": [[-4.27, -4.93, 7.11], [-2.13, -6.16, 10.56], [-4.26, -4.94, 14.19], [-2.13, -6.88, 17.93], [-6.4, -1.23, 7.11], [-4.27, -2.46, 10.56], [-6.41, -1.22, 14.0], [-6.38, -2.89, 17.95], [0.01, -4.93, 7.11], [-6.41, -6.16, 10.56], [0.01, -4.96, 14.19], [-6.37, -6.96, 17.84], [-2.13, -1.23, 7.11], [0.01, -2.46, 10.56], [-2.14, -1.22, 13.98], [-2.11, -2.89, 17.95], [-2.13, -8.64, 7.11], [0.01, -9.86, 10.56], [-2.13, -8.65, 13.99], [0.02, -9.9, 17.82], [-6.4, -8.64, 7.11], [-4.27, -9.86, 10.56], [-6.4, -8.67, 13.97], [-4.22, -9.98, 17.91], [0.04, -7.32, 31.32], [-2.05, -9.48, 30.05], [1.16, -8.38, 30.14], [-0.14, -9.77, 30.06], [-3.96, -0.31, 30.28], [0.11, -7.25, 28.86], [-2.18, -9.62, 28.13], [0.03, -7.33, 26.91], [-1.05, -10.67, 26.91], [-4.48, -0.95, 26.86], [0.24, -9.28, 26.97], [-2.11, -9.55, 25.66], [0.02, -7.33, 24.94], [-2.12, -9.55, 23.68], [1.09, -8.44, 23.69], [-0.2, -9.83, 23.69], [-4.03, -0.39, 23.69], [0.03, -7.33, 22.47], [-2.11, -9.54, 21.69], [0.04, -7.33, 20.24], [-1.07, -10.68, 20.44], [-4.49, -0.96, 20.36], [0.24, -9.28, 20.26], [-2.11, -9.5, 19.02], [-2.1, -5.1, 31.32], [-4.19, -7.26, 30.05], [-0.98, -6.16, 30.14], [-2.27, -7.55, 30.06], [-3.96, -9.2, 30.28], [-2.03, -5.03, 28.86], [-4.32, -7.4, 28.13], [-2.11, -5.11, 26.91], [-3.19, -8.45, 26.91], [-4.48, -9.84, 26.86], [-1.9, -7.06, 26.97], [-4.25, -7.33, 25.66], [-2.11, -5.11, 24.94], [-4.25, -7.33, 23.68], [-1.04, -6.23, 23.7], [-2.33, -7.61, 23.69], [-4.03, -9.28, 23.68], [-2.11, -5.12, 22.5], [-4.25, -7.33, 21.7], [-2.09, -5.09, 20.36], [-3.17, -8.44, 20.45], [-4.47, -9.83, 20.33], [-1.88, -7.04, 20.34], [-4.24, -7.36, 19.02], [-6.38, -9.54, 31.32], [-2.05, -0.6, 30.05], [-5.25, -10.6, 30.14], [-0.14, -0.88, 30.06], [-1.82, -2.53, 30.28], [-6.3, -9.47, 28.86], [-2.18, -0.73, 28.13], [-6.39, -9.55, 26.91], [-1.05, -1.78, 26.91], [-2.34, -3.17, 26.86], [-8.31, -0.39, 26.97], [-2.11, -0.67, 25.66], [-6.39, -9.56, 24.94], [-2.12, -0.66, 23.68], [-5.32, -10.66, 23.7], [-0.2, -0.94, 23.69], [-1.89, -2.61, 23.69], [-6.4, -9.56, 22.47], [-2.12, -0.65, 21.7], [-6.38, -9.54, 20.23], [-1.01, -1.74, 20.47], [-2.31, -3.15, 20.39], [-8.29, -0.36, 20.29], [-2.13, -0.73, 19.11], [-6.38, -0.66, 31.32], [0.09, -2.82, 30.05], [-5.25, -1.71, 30.14], [-6.55, -3.1, 30.06], [0.32, -4.75, 30.28], [-6.3, -0.59, 28.86], [-0.04, -2.95, 28.13], [-6.39, -0.67, 26.91], [-7.46, -4.0, 26.91], [-0.2, -5.39, 26.86], [-6.17, -2.61, 26.97], [0.03, -2.89, 25.66], [-6.39, -0.67, 24.94], [0.02, -2.89, 23.69], [-5.32, -1.78, 23.71], [-6.61, -3.17, 23.7], [0.25, -4.84, 23.69], [-6.4, -0.67, 22.49], [0.03, -2.88, 21.72], [-6.39, -0.67, 20.35], [-7.48, -4.02, 20.47], [-0.2, -5.4, 20.3], [-6.17, -2.61, 20.39], [0.03, -2.88, 19.12], [-4.24, -2.88, 31.32], [-6.32, -5.04, 30.05], [-3.11, -3.94, 30.14], [-4.41, -5.32, 30.06], [-6.09, -6.98, 30.28], [-4.17, -2.81, 28.86], [-6.46, -5.18, 28.13], [-4.25, -2.89, 26.91], [-5.32, -6.23, 26.91], [-6.61, -7.61, 26.86], [-4.03, -4.84, 26.97], [-6.39, -5.11, 25.66], [-4.25, -2.89, 24.94], [-6.38, -5.12, 23.69], [-3.18, -4.0, 23.71], [-4.47, -5.39, 23.7], [-6.17, -7.06, 23.69], [-4.25, -2.89, 22.5], [-6.37, -5.11, 21.71], [-4.24, -2.88, 20.39], [-5.28, -6.19, 20.45], [-6.59, -7.59, 20.27], [-4.0, -4.8, 20.37], [-6.35, -5.03, 19.12]], "largest_force_eV_per_A": 0.037}, "notes_on_the_results": {"warnings": ["The joined cell has rearranged, moving an atom of Sr in Sr by 2.2 Å, and another search could end elsewhere."]}, "run_times": ["structure search with the learned potential PET-MAD and D3 (144 atoms): 311 s on 16 vCPUs (Intel Xeon).", "r²SCAN+rVV10 relaxation of a slab in our DFT code, 2 runs (120 to 144 atoms): 177 to 371 s each on 16 vCPUs (Intel Xeon).", "r²SCAN+rVV10 single point of a slab in our DFT code, 2 runs (120 to 144 atoms): 223 to 733 s each on 16 vCPUs (Intel Xeon).", "r²SCAN+rVV10 relaxation of a slab in our DFT code (24 atoms): 77 s on 16 vCPUs (AMD EPYC).", "r²SCAN+rVV10 single point of a slab in our DFT code (24 atoms): 47 s on 16 vCPUs (AMD EPYC)."]}